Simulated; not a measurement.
{"series": "Core levels after adsorption of the β-diketones on α-cristobalite SiO₂(101) with 4.9 single silanols per nm²", "what_changes": "the end groups", "about": "These values are gathered from the members' own records, and the series may have further members that aren't given here. A pair of members is compared in the methods that have both. The methods disagree on it if two put it in opposite orders, each by more than any stated margin, and it's otherwise too close to tell if one is within that margin. Signs are counted likewise. A percentage is null where the mean size is within the margin. Agreement between methods doesn't show that they're right.", "quantities": [{"quantity": "O 1s binding energy from the clean face's vacuum level, in eV", "methods_and_checks": ["Plane-wave PAW DFT in VASP 6.6.1, as the difference of total energies with and without a core hole, corrected on a surface for the hole's periodic images. Each functional takes the same structure, which r²SCAN+rVV10 in our DFT code relaxed, mostly from a learned potential's proposal. Each element's binding energies are tied to one measured line, so the functionals' agreement on their size shows little, and it's their changes between members that test them. The runs have a frozen core, and on our test molecules r²SCAN's 2p shifts of Al, Si, P and S were on average 6 to 7% larger than all-electron PySCF's, by up to 0.6 eV, and some metals' were off by as large a share or more. A small shift whose initial- and final-state parts nearly cancel can be off by a larger one. A member with unlike atoms of an element gives the sort that its note names. Unless the quantity names an element, that atom can be of another element from one member to the next, as the one that binds comes first. Outside metals each face has its own zero, its vacuum level, so a change of binding energy between faces includes that of their potentials, and spectra wouldn't show it as it stands. Members can differ in their site and coverage, and their own records have the known errors."], "members": [{"member": "Hacac", "note": "1s of O in Hacac (which has no bond to the surface), bonded to C; its sort is unchecked against measurements", "r²SCAN": 537.83, "HSE06": 537.79, "PBEsol": 537.91}, {"member": "Hhfac", "note": "1s of O in Hhfac (which has no bond to the surface), bonded to H and C; its sort is unchecked against measurements", "r²SCAN": 540.51, "HSE06": 540.51, "PBEsol": 540.43}, {"member": "Hthd", "note": "1s of O in Hthd (which has no bond to the surface), bonded to C; its sort is unchecked against measurements", "r²SCAN": 537.77, "HSE06": 537.72, "PBEsol": 537.84}], "agreement": {"margin": 0.1, "all methods": {"on_each_member's_sign": {"agree": 3, "disagree": 0}, "on_each_pair's_order": {"agree": 2, "disagree": 0, "too_close_to_tell": 1}}, "HSE06 against r²SCAN": {"on_each_member's_sign": {"agree": 3, "disagree": 0}, "on_each_pair's_order": {"agree": 2, "disagree": 0, "too_close_to_tell": 1}, "mean_difference": -0.03, "mean_absolute_difference_as_percent_of_the_mean_size": 0.0, "mean_absolute_difference_in_changes_between_members_as_percent_of_their_mean_size": 1.8}, "PBEsol against r²SCAN": {"on_each_member's_sign": {"agree": 3, "disagree": 0}, "on_each_pair's_order": {"agree": 2, "disagree": 0, "too_close_to_tell": 1}, "mean_difference": 0.0233, "mean_absolute_difference_as_percent_of_the_mean_size": 0.0, "mean_absolute_difference_in_changes_between_members_as_percent_of_their_mean_size": 5.8}}}, {"quantity": "shift of the named atom's line from the free molecule's, in eV", "methods_and_checks": ["Plane-wave PAW DFT in VASP 6.6.1, as the difference of total energies with and without a core hole, corrected on a surface for the hole's periodic images. Each functional takes the same structure, which r²SCAN+rVV10 in our DFT code relaxed, mostly from a learned potential's proposal. Each element's binding energies are tied to one measured line, so the functionals' agreement on their size shows little, and it's their changes between members that test them. The runs have a frozen core, and on our test molecules r²SCAN's 2p shifts of Al, Si, P and S were on average 6 to 7% larger than all-electron PySCF's, by up to 0.6 eV, and some metals' were off by as large a share or more. A small shift whose initial- and final-state parts nearly cancel can be off by a larger one. A member with unlike atoms of an element gives the sort that its note names. Unless the quantity names an element, that atom can be of another element from one member to the next, as the one that binds comes first. Outside metals each face has its own zero, its vacuum level, so a change of binding energy between faces includes that of their potentials, and spectra wouldn't show it as it stands. Members can differ in their site and coverage, and their own records have the known errors."], "members": [{"member": "Hacac", "note": "1s of O in Hacac (which has no bond to the surface), bonded to C; counted from free Hacac's O bonded to C; its sort is unchecked against measurements", "r²SCAN": 0.62, "HSE06": 0.61, "PBEsol": 0.58}, {"member": "Hhfac", "note": "1s of F in Hhfac (which has no bond to the surface), bonded to C; counted from free Hhfac's F bonded to C (the mean of 6 such atoms, at 694.49 eV in r²SCAN, which lie from 694.41 to 694.63); its sort is unchecked against measurements", "r²SCAN": 0.01, "HSE06": 0.02, "PBEsol": -0.03}, {"member": "Hthd", "note": "1s of O in Hthd (which has no bond to the surface), bonded to C; counted from free Hthd's O bonded to C; its sort is unchecked against measurements", "r²SCAN": 0.81, "HSE06": 0.79, "PBEsol": 0.76}], "agreement": {"margin": 0.1, "all methods": {"on_each_member's_sign": {"agree": 2, "disagree": 0, "too_close_to_tell": 1}, "on_each_pair's_order": {"agree": 3, "disagree": 0}}, "HSE06 against r²SCAN": {"on_each_member's_sign": {"agree": 2, "disagree": 0, "too_close_to_tell": 1}, "on_each_pair's_order": {"agree": 3, "disagree": 0}, "mean_difference": -0.00667, "mean_absolute_difference_as_percent_of_the_mean_size": 2.8, "mean_absolute_difference_in_changes_between_members_as_percent_of_their_mean_size": 3.8}, "PBEsol against r²SCAN": {"on_each_member's_sign": {"agree": 2, "disagree": 0, "too_close_to_tell": 1}, "on_each_pair's_order": {"agree": 3, "disagree": 0}, "mean_difference": -0.0433, "mean_absolute_difference_as_percent_of_the_mean_size": 9.0, "mean_absolute_difference_in_changes_between_members_as_percent_of_their_mean_size": 1.3}}}, {"quantity": "C 1s binding energy from the clean face's vacuum level, in eV", "methods_and_checks": ["Plane-wave PAW DFT in VASP 6.6.1, as the difference of total energies with and without a core hole, corrected on a surface for the hole's periodic images. Each functional takes the same structure, which r²SCAN+rVV10 in our DFT code relaxed, mostly from a learned potential's proposal. Each element's binding energies are tied to one measured line, so the functionals' agreement on their size shows little, and it's their changes between members that test them. The runs have a frozen core, and on our test molecules r²SCAN's 2p shifts of Al, Si, P and S were on average 6 to 7% larger than all-electron PySCF's, by up to 0.6 eV, and some metals' were off by as large a share or more. A small shift whose initial- and final-state parts nearly cancel can be off by a larger one. A member with unlike atoms of an element gives the sort that its note names. Unless the quantity names an element, that atom can be of another element from one member to the next, as the one that binds comes first. Outside metals each face has its own zero, its vacuum level, so a change of binding energy between faces includes that of their potentials, and spectra wouldn't show it as it stands. Members can differ in their site and coverage, and their own records have the known errors."], "members": [{"member": "Hacac", "note": "1s of C in Hacac (which has no bond to the surface), bonded to O and 2 C; its sort is unchecked against measurements", "r²SCAN": 293.19, "HSE06": 293.41, "PBEsol": 293.11}, {"member": "Hhfac", "note": "1s of C in Hhfac (which has no bond to the surface), bonded to O and 2 C; its own record has a doubt; its sort is unchecked against measurements. Its energy was slow to settle, probably as electrons drifted into a level that the hole pulls down, so every functional's value may include some or all of that transfer.", "HSE06": 294.41, "PBEsol": 294.11}, {"member": "Hthd", "note": "1s of C in Hthd (which has no bond to the surface), bonded to O and 2 C; its sort is unchecked against measurements", "r²SCAN": 292.71, "HSE06": 292.87, "PBEsol": 292.68}]}]}